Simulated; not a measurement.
{"formula": "Ta2MnRu", "space_group": "Fm-3m", "property": "Mössbauer parameters", "of": {"nucleus": "99Ru"}, "method": {"name": "r²SCAN", "program": "dft", "known_error": "In our tests its isomer shifts missed 11 measured ones by 0.06 mm/s on average, of a range of 1.9."}, "notes": ["The parameters are for atoms at rest. Velocities are for the γ ray of 89.4 keV.", "The isomer shift is against Ru metal, from the density at the nucleus by a straight line that is fitted to the measured shifts of 11 sites. Four of those are complex ions, which we calculated in salts of our own choice.", "The values leave out spin–orbit coupling."], "values": {"sites": {"Ru": {"isomer_shift_mm_per_s": 0.13, "quadrupole_coupling_mm_per_s": 0}}}, "structure": {"cell": {"a": 6.207}, "sites": [["Ta", "8c", 0.25, 0.25, 0.25], ["Mn", "4a", 0, 0, 0], ["Ru", "4b", 0.5, 0.5, 0.5]], "relaxed_in": "r²SCAN", "starting_structure": "a calculated one from the Alexandria database"}, "ground_state": {"method": "r²SCAN", "program": "dft", "energy_above_hull_meV_per_atom": 63, "magnetic_order": "none"}, "notes_on_the_results": {"notes": ["By Löwdin's projections, Ru's d orbitals hold 7.31 electrons. These counts move charge from anions to cations, so they compare only between sites with like neighbours, and to about 0.03 electron."]}, "run_times": {"this_property": ["r²SCAN single point with electric field gradients, 2 runs (4 atoms): 21 s (19×19×19 k-mesh) and 39 s (26×26×26 k-mesh) on 4 vCPUs (Intel Xeon).", "r²SCAN single point (4 atoms, 15×15×15 k-mesh): 19 s on 4 vCPUs (Intel Xeon).", "Together these used 5.3 vCPU-minutes."]}}